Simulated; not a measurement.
{"formula": "GeSe2", "space_group": "Fdd2", "property": "lattice thermal conductivity", "of": {"temperature_K": 600}, "method": {"name": "the phonons' Boltzmann equation with three-phonon, four-phonon and isotope scattering, and wave-like tunnelling between branches, on forces from r²SCAN+rVV10", "program": "The DFT code, phono3py 4.13 and FourPhonon 1.3, with our own scripts for the force constants", "known_error": "In our tests near 300 K, some in PBEsol, crystals that were too anharmonic for this method or had imaginary modes came out at 0.3 to 4 times the measured value."}, "notes": ["Wavevectors q are in the reciprocal axes of the conventional cell.", "The remaining notes are on the crystal's structure and ground state.", "The gap in r²SCAN+rVV10 is typically 20 to 30% too narrow, by our tests."], "caution": "Some of these results are doubtful; see the notes after them.", "values": {"conductivity_W_per_m_K": null}, "structure": {"cell": {"a": 12.382, "b": 23.671, "c": 7.163}, "sites": [["Ge", "8a", 0, 0, 0], ["Ge", "16b", 0.1235, 0.1383, -0.0163], ["Se", "16b", 0.0484, 0.0746, 0.2051], ["Se", "16b", 0.0579, 0.1288, 0.6748], ["Se", "16b", 0.0866, 0.2306, 0.0891]], "relaxed_in": "r²SCAN+rVV10", "starting_structure": "a calculated one from the Materials Project"}, "ground_state": {"method": "r²SCAN+rVV10", "program": "dft", "energy_above_hull_meV_per_atom": 11, "magnetic_order": "none"}, "notes_on_the_results": {"notes": ["The conductivity isn't settled, since at 600 K the calculated widths of its phonons are on average 10.5% of their frequencies, and we trust this perturbation theory only up to 8%. Without four-phonon scattering, whose calculated rates are unsure once they are so high, the mean width would be 4.2%. The fitted force constants give no imaginary phonon.", "The solution itself came to 0.31 W/(m K), as a mean over directions. That and the figures below may be far off, and count as no values. In our tests, crystals that were too anharmonic mostly came out at 0.4 to 0.9 times their measured conductivities, but CuI at 4 times. The force constants were fitted to the forces in 78 randomly displaced supercells, with Born charges found by perturbation theory with r²SCAN.", "By direction, the solution came to 0.38 W/(m K) along a, 0.37 along b and 0.20 along c.", "The heat capacity is 1.40 MJ/(m³ K). In displacements as large as classical thermal motion's, the cubic forces are 25% of the harmonic ones. The strongest bonds set that figure, which says little of a loosely held atom. Over all the modes, most of which carry little heat, the phonons' widths are on average 10.5% of their frequencies, and would be 4.2% without four-phonon scattering. Four-phonon collisions make 38% of the scattering of those that carry the heat.", "Half of the heat is carried by phonons below 53 cm⁻¹, and nine tenths below 147, in a spectrum that reaches 325 and whose widest gap runs from 159 to 195. Half is carried by free paths of over 1.5 nm, in modes that hold 2.8% of the heat capacity. Half is carried by phonons that are faster than 1.1 km/s, and half by those that live longer than 1.6 ps. These medians follow whichever modes still carry the heat, so more scattering can raise them.", "By frequency, in steps of 50 cm⁻¹ from zero, the shares of the heat are 48, 16, 27, 3, 1 and 2%, with 3% above 300. By branch, counted from the lowest at each wavevector, the first 6 carry 8, 19, 12, 1, 2 and 2%, and the other 48 together 58%.", "These are the 8 modes with the largest shares of the heat on this mesh of 420 wavevectors, each with its number of equivalent wavevectors, its frequency, speed and lifetime, and their joint share: branch 3 at q = (0, 1/3, 0), ×2, 17 cm⁻¹, 3.5 km/s, 9.6 ps, 4.7%; branch 2 at q = (0, 1/3, 0), ×2, 8 cm⁻¹, 1.4 km/s, 32 ps, 2.6%; branch 2 at q = (1/5, 0, 1/7), ×4, 12 cm⁻¹, 1.3 km/s, 13 ps, 2.0%; branch 1 at q = (0, 1/3, 0), ×2, 6 cm⁻¹, 1.2 km/s, 30 ps, 1.7%; branch 2 at q = (1/5, 1/3, 0), ×4, 15 cm⁻¹, 1.8 km/s, 5.8 ps, 1.5%; branch 2 at q = (0, 1/3, 1/7), ×4, 15 cm⁻¹, 1.6 km/s, 5.8 ps, 1.4%; branch 3 at q = (0, 0, 1/7), ×2, 15 cm⁻¹, 2.1 km/s, 4.6 ps, 1.3%; branch 3 at q = (1/5, 0, 0), ×2, 16 cm⁻¹, 2.6 km/s, 3.8 ps, 1.3%. The modes nearest Γ also stand for the longer waves that the mesh misses, so their shares, and those of the lowest frequencies, depend on the mesh. The four-phonon rates are sampled at random, so the lifetime and share of a mode that is scattered mostly that way can be far off.", "It would be 45% higher without four-phonon scattering, 1% higher with one isotope of each element, and 2% higher by relaxation times. Tunnelling between modes gives 60% of it, or 0.19 W/(m K), which is left out of the shares of the heat above. Tunnelling isn't calculated again for any figure in grains, with one isotope or without four-phonon scattering. Our own correction for the longest sound waves, which phono3py's mesh samples poorly, gives 3% of the conductivity. In grains of 100 nm, whose walls scatter every phonon, it is 0.31 W/(m K), or 100% as much.", "At 600 K its phonons are strongly damped. Heat then also shifts their frequencies, which is left out, and can change the value by a third or more.", "In its harmonic spectrum, by frozen waves, a mode at Γ or on the zone's boundary is too soft, beside the calculation's noise, to be sure of its frequency or that it's real.", "The remaining notes are on the crystal's structure and ground state.", "The crystal lies 11 meV per atom above another structure of this formula, one from the Materials Project in space group I-42d."]}, "run_times": {"this_property": ["Drawing of randomly displaced supercells: 2 s on 4 vCPUs (Intel Xeon).", "r²SCAN+rVV10 single point, 82 runs: from 13 s (54 atoms, 6 k-points) to 57 s (90 atoms, 6 k-points) on 16 vCPUs, summing to 48 min.", "r²SCAN DFPT permittivity and Born charges with their ground state (18 atoms, 32 k-points, 32-point k-mesh for the density and further k-points of its own for the field's response): 3.3 min on 4 vCPUs (AMD EPYC 9R45).", "phono3py and FourPhonon, phonon Boltzmann transport with three-phonon scattering and randomly sampled four-phonon processes, after a fit of force constants to given forces (18 atoms, 420 three-phonon q-points): 4.8 min on 16 vCPUs (Intel Xeon).", "Together these used 14 vCPU-hours."]}}